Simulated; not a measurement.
{"formula": "K2CrOF5", "space_group": "Cmcm", "property": "altermagnetism and spin splitting", "method": {"name": "r²SCAN+U (U = 1 eV on Cr)", "program": "dft", "known_error": "Its classing of a given order agreed with a second analysis for all 137 antiferromagnets in our tests, so it is as sure as the calculated order and structure."}, "notes": ["These values belong to the calculated collinear order, which may well not be the real one, and another order would have others.", "In the calculated order, spins are opposed in all of the Cr–Cr pairs at 5.21 Å and in none at 5.75 Å. The real crystal's pattern can be another.", "The remaining notes are on the crystal's structure and ground state.", "In our tests on five chlorides and bromides, the gap in r²SCAN with a U was up to 1.5 eV too narrow. We have tested no fluoride, whose gap may be several eV too narrow.", "r²SCAN+U can choose the wrong magnetic order, or give one to a crystal that really has none."], "caution": "The crystal's structure or ground state is in some doubt; see the notes after the results.", "values": {"is_altermagnet": false, "largest_spin_moment_within_a_sphere_μB": 0.9}, "structure": {"cell": {"a": 8.482, "b": 7.763, "c": 8.202}, "sites": [["K", "8e", 0.217, 0, 0], ["Cr", "4c", 0, 0.2928, 0.25], ["O", "4c", 0, 0.4945, 0.25], ["F", "4c", 0, 0.0427, 0.25], ["F", "8f", 0, 0.2665, 0.0269], ["F", "8g", 0.2161, 0.265, 0.25]], "relaxed_in": "r²SCAN+U (U = 1 eV on Cr)", "starting_structure": "a calculated one from the Materials Project"}, "ground_state": {"method": "r²SCAN+U", "program": "dft", "energy_above_hull_meV_per_atom": 52, "magnetic_order": "antiferromagnetic", "kind_of_order_is_decided_in_this_method": false}, "notes_on_the_results": {"notes": ["It isn't an altermagnet, since an inversion takes one spin's atoms to the other's, which makes the two spins' bands the same at every k-point. None of the orders that were searched is one.", "The remaining notes are on the crystal's structure and ground state.", "The crystal's relaxation began in space group C2/c with 18 atoms in the primitive cell, and ended within 0.03 Å of the higher symmetry of space group Cmcm.", "The magnetic order is undecided, since the lowest states are too close to rank with confidence.", "The gap depends on the order: in r²SCAN+U and on the same k-points, another state, with a net moment of 1.0 μB per formula unit, has a gap that is 0.18 eV narrower."]}}